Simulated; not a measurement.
{"formula": "Tl2MnAuBr6", "space_group": "P1", "property": "relaxed structure and formation energy", "method": {"name": "r²SCAN+U+rVV10 (U = 1.7 eV on Mn)", "program": "our DFT code", "known_error": "On oxides and halides with a U in our tests, it missed measured formation enthalpies by 0.03 eV per atom and volumes by 2% on average. Its competing phases and elements may have used any of our builds. Put on one zero, their energies agreed within 0.13 meV per atom in nine of ten, but about one magnetic run in fifty ended in another state."}, "notes": ["The values with spin–orbit coupling rest on a further run, with no atom moved and the spins started along c. All the others leave it out. In our tests on six compounds, our DFT code and VASP differed by 0.01 eV per atom on average in the coupling's effect on the formation energy.", "The hull is built from a list of measured and predicted phases of these elements, in the same method. Most of those were relaxed by a learned potential and then loosely by DFT, which in a few left the potential's cell as it was.", "The energies of the metals with a U, and of O₂, F₂ and Cl₂, each have a shift that is fitted to measured formation enthalpies.", "A label such as Tl1 counts that element's sites, in the structure's order.", "Our list of phases has no other structure of this formula, so none was compared.", "In our tests on five chlorides and bromides, the gap in r²SCAN with a U was up to 1.5 eV too narrow.", "r²SCAN+U+rVV10 can choose the wrong magnetic order, or give one to a crystal that really has none."], "caution": "Some of these results are doubtful; see the notes after them.", "structure": {"cell": {"a": 7.141, "b": 7.115, "c": 7.656, "alpha": 65.68, "beta": 60.91, "gamma": 92.13}, "sites": [["Tl", "1a", 0, 0, 0], ["Tl", "1a", 0.4821, 0.5085, -0.0942], ["Mn", "1a", 0.251, 0.7635, 0.446], ["Au", "1a", 0.9713, 0.2742, 0.2382], ["Br", "1a", 0.3992, 0.451, 0.5177], ["Br", "1a", 0.5033, 0.9442, 0.5024], ["Br", "1a", 0.4835, 1.005, 0.0039], ["Br", "1a", 0.9145, 0.5415, -0.0387], ["Br", "1a", 1.0101, 1.0176, 0.5377], ["Br", "1a", 0.9499, 0.5748, 0.4475]], "relaxed_in": "r²SCAN+U+rVV10 (U = 1.7 eV on Mn)", "before_relaxation": {"source": "a calculated one from the Alexandria database", "space_group": "P1", "cell": {"a": 7.252, "b": 7.567, "c": 7.717, "alpha": 64.43, "beta": 67.27, "gamma": 83.99}, "sites": [["Tl", "1a", 0, 0, 0], ["Tl", "1a", 0.3002, 0.3901, 0.1596], ["Mn", "1a", 0.1514, 0.705, 0.5347], ["Au", "1a", 0.8428, 0.2019, 0.3208], ["Br", "1a", 0.3117, 0.3947, 0.5971], ["Br", "1a", 0.3234, 0.7892, 0.7073], ["Br", "1a", 0.3668, 0.9411, 0.1637], ["Br", "1a", 0.7864, 0.4595, 0.0258], ["Br", "1a", 0.8806, 0.943, 0.6292], ["Br", "1a", 0.9233, 0.5923, 0.4351]]}}, "values": {"formation_energy_eV_per_atom": -0.747, "energy_above_hull_meV_per_atom": 92, "band_gap_eV": 0.18, "gap_is_direct": false, "least_direct_gap_eV": 0.33, "density_g_per_cm3": 6.4, "volume_Å3_per_atom": 29.57, "magnetic_order": "ferromagnetic", "kind_of_order_is_decided_in_this_method": true, "net_moment_μB_per_formula_unit": 4.0, "formation_energy_with_spin_orbit_eV_per_atom": -0.707, "band_gap_with_spin_orbit_eV": 0.14, "dimensions_of_bonding": 3, "is_polar": true, "nearest_neighbours_Å": {"Au–Br": 2.42, "Mn–Br": 2.47, "Tl–Au": 3.1}, "neighbours": {"Tl1 and Tl2": "1 Au at 3.10 to 3.13 Å and 5 Br at 3.29 to 3.47 Å [more Br from 3.59 Å]", "Mn": "6 Br (5 at 2.47 to 2.61 and 1 at 3.03 Å) [MnBr₆ octahedron, uneven bonds, angles 72 to 105°]", "Au": "4 Br (2 at 2.42, 1 at 3.12 and 1 at 3.13 Å, the nearest two 175° apart) and 2 Tl at 3.10 and 3.13 Å [AuBr₄, with angles of 85 to 175°]", "Br1 and Br3": "1 Mn at 2.47 to 2.59 Å and 2 Tl at 3.35 to 3.47 Å", "Br2": "1 Mn at 2.48 Å, 1 Au at 3.12 Å and 1 Tl at 3.29 Å", "Br4": "1 Au at 2.42 Å, 1 Mn at 3.03 Å and 2 Tl at 3.33 and 3.45 Å", "Br5": "1 Au at 2.42 Å, 1 Mn at 2.61 Å (Au–Br–Mn 118°) and 1 Tl at 3.45 Å", "Br6": "1 Mn at 2.49 Å, 1 Au at 3.13 Å and 2 Tl at 3.29 and 3.35 Å"}, "lowest_mixture_of_other_formulas": [{"formula": "TlAuBr3", "space_group": "P2_1/c", "share_of_atoms": 0.5, "formation_energy_eV_per_atom": -0.519, "structure_is_by_analogy": true}, {"formula": "TlMnBr3", "space_group": "Pnma", "share_of_atoms": 0.5, "formation_energy_eV_per_atom": -1.159, "structure_is_by_analogy": true}], "energy_above_that_mixture_meV_per_atom": 92}, "notes_on_the_results": {"notes": ["DFT reaches this structure both by itself and after a learned potential has taken the relaxation's first steps. No distortion of lower symmetry was looked for, except any that an order of spins or orbitals brings, so the crystal may be unstable against one.", "The crystal's relaxation moved far from the starting structure.", "Through its 5 Br, Tl1 shares edges with 1 Tl, 2 Mn and 1 Au, and corners with 2 Tl (Tl–Br–Tl 106 to 108°), 1 Mn and 1 Au. Through its 5 Br, Tl2 shares edges with 1 Tl and 2 Mn, and corners with 2 Tl (Tl–Br–Tl 106 to 108°), 1 Mn and 3 Au. Through its 6 Br, Mn shares edges with 4 Tl, and corners with 2 Tl and 4 Au. Through its 4 Br, Au shares an edge with 1 Tl, and corners with 4 Tl and 4 Mn.", "The formation energy is relative to hcp Tl, Mn's fitted energy, fcc Au and solid Br₂.", "Occupations of the d shells' natural orbitals, out of 1 for each spin, with U = 1.7 eV on Mn: Mn, majority 1.00 × 3, 0.99, 0.77 and minority 0.20, 0.12, 0.05 × 3.", "The electrons with a U may settle in several states, and this is the lowest that a search found in this cell.", "The band gap is indirect, from a point near k = (0.36, 0.18, 0.65) to a point near k = (0.45, 0.41, 0.29). Both edges of the gap belong to the majority spin. The least direct gap within one spin lies at a point near k = (0.51, 0.44, 0.38). Here k is in the reciprocal axes of the conventional cell.", "Spin–orbit coupling changes the gap by at most a third, and on average narrows the direct gaps by under a third of the least one, so the bands are taken not to be inverted by it."]}, "run_times": {"relaxation_and_ground_state": ["The learned potential PET-OMat, first guess at the structure, which DFT may not use (10 atoms): 8 s on 4 vCPUs (Intel Xeon).", "Our DFT code, r²SCAN+U+rVV10 single point, 21 runs (spin-polarised): from 5 s (10 atoms, 36 k-points) to 55 s (10 atoms, 192 k-points) on 16 vCPUs, summing to 6.2 min.", "Our DFT code, r²SCAN+U+rVV10 single point, 2 runs (10 atoms, 3×3×3 k-mesh, spin-polarised, light settings): 26 to 29 s each on 4 vCPUs (Intel Xeon).", "Our DFT code, r²SCAN+U+rVV10 search for the lowest filling of the orbitals, 3 runs (10 atoms, spin-polarised, light settings): from 35 s (8 k-points) to 41 s (12 k-points) on 4 vCPUs (Intel Xeon), summing to 1.9 min.", "Our DFT code, r²SCAN+U+rVV10 relaxation, 8 runs (spin-polarised): from 18 s (10 atoms, 36 k-points, 2 steps) to 2.6 min (20 atoms, 96 k-points, 5 steps) on 16 vCPUs, summing to 9.2 min.", "Our DFT code, r²SCAN+U+rVV10 single point with band energies, 4 runs (10 atoms, spin-polarised): from 16 s (192 k-points, bands at 30 k-points) to 29 s (192 k-points, bands at 280 k-points) on 16 vCPUs, summing to 90 s.", "Our DFT code, r²SCAN+U+rVV10+SOC single point with band energies, 2 runs (10 atoms, 48 k-points): 18 s (bands at 20 k-points) and 22 s (with a search for the band edges over many further k-points) on 16 vCPUs (AMD EPYC).", "Together these used 4.9 vCPU-hours."]}}